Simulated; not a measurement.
{"formula": "NdGaO3", "space_group": "Pnma", "property": "the elastic constants, and the bulk, shear and Young's moduli, in HSE06+D3", "method": {"name": "small strains in HSE06, starting from the crystal as relaxed in HSE06+D3", "program": "dft", "run_in": "HSE06+D3", "as_run": ["The DFT code strained the relaxed crystal in HSE06+D3. Its stresses are corrected for a coarse k-mesh by runs of r²SCAN+rVV10."], "in_general": "The crystal is relaxed in HSE06, with D3 dispersion if its ground state is in HSE06+D3 or has layers, chains or molecules, and strained slightly along each independent direction, in its magnetic order. Each cell's atoms are relaxed on a coarse k-mesh, and r²SCAN's change of stress on a fine one corrects for that, except in magnetic, correlated or nearly gapless insulators. The moduli are Hill's means at 0 K. The DFT code relaxes the crystal and each strained cell's atoms, and gives the stresses. Our own scripts combine them and fit the constants.", "caveats": ["Our PAW files hold the 4f electrons of Nd in the core, as those of a trivalent ion, so its 4f moments and levels are left out unless a method treats that shell by name."]}, "notes": ["The DFT code strained the relaxed crystal in HSE06+D3. Its stresses are corrected for a coarse k-mesh by runs of r²SCAN+rVV10."], "structure": {"cell": {"a": 5.472, "b": 7.647, "c": 5.383}, "sites": [["Nd", "4c", 0.0456, 0.25, 0.4891], ["Ga", "4a", 0, 0, 0], ["O", "4c", 0.4822, 0.25, 0.5806], ["O", "8d", 0.2109, 0.5431, 0.7113]], "relaxed_in": "HSE06+D3", "starting_structure": "a measured one from the Crystallography Open Database"}, "values": {"bulk_modulus_in_HSE06+D3_in_GPa": 197, "shear_modulus_in_HSE06+D3_in_GPa": 95, "Young's_modulus_in_HSE06+D3_in_GPa": 246}, "notes_on_the_results": {"notes": ["Elastic constants in GPa (atoms relaxed under strains of about 1%, x along a and y in the plane of a and b): C₁₁ = 264, C₁₂ = 133, C₁₃ = 144, C₂₂ = 319, C₂₃ = 158, C₃₃ = 340, C₄₄ = 112, C₅₅ = 85.5, C₆₆ = 125.", "A polycrystal, by Hill's mean: bulk modulus 197 GPa, shear modulus 95.2 GPa, Young's modulus 246 GPa, Poisson's ratio 0.29.", "Held at HSE06+D3's lattice and not its own, and with its atoms relaxed, r²SCAN+rVV10 gives a bulk modulus of 208 GPa and a shear modulus of 95.6 GPa."]}, "run_times": {"this_calculation": ["r²SCAN+rVV10 relaxation in a fixed cell for the elastic constants, 7 runs (20 atoms, 90 k-points): from 13 s to 19 s (both of those: 4 steps) on 16 vCPUs (AMD EPYC), summing to 1.7 min.", "HSE06+D3 relaxation in a fixed cell for the elastic constants, 6 runs (20 atoms, 18 k-points): from 72 s (3 steps) to 3.0 min (4 steps) on 16 vCPUs, summing to 13 min.", "r²SCAN+rVV10 single point for the elastic constants, 6 runs (20 atoms, 18 k-points): 11 to 13 s each on 4 vCPUs (Intel Xeon), summing to 74 s.", "r²SCAN+rVV10 single point for the elastic constants, 6 runs (20 atoms, 90 k-points): 5 to 14 s each on 16 vCPUs, summing to 59 s.", "Together these used 4.3 vCPU-hours."]}}